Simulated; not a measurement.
{"formula": "Cs2In2(Te4O10)(TeO3)2", "space_group": "P-1", "property": "relaxed structure and ground state", "method": {"name": "AM05", "program": "VASP 6.6.1", "in_general": "The crystal is relaxed with density functional theory in VASP, a plane-wave PAW code, using AM05, a GGA functional, with spin. DFT starts from a learned potential's guess (PET-MAD or PET-OMat) where that lies near the starting structure, and from the starting structure too where the guess goes far. A few collinear magnetic orders are tried wherever a moment survives, and the relaxation keeps the starting symmetry unless such an order lowers it. All this is at 0 K, for perfectly ordered crystals, without zero-point energy, spin–orbit coupling, a Hubbard U or long-range dispersion forces. VASP gives the energies, forces and stresses, and our own optimiser moves the atoms and the cell, with the stress corrected for the finite cutoff."}, "notes": ["Its formula, as written here, counts as 2 formula units."], "structure": {"cell": {"a": 5.824, "b": 7.98, "c": 11.247, "alpha": 78.26, "beta": 89.9, "gamma": 72.41}, "sites": [["Cs", "2i", 0.1557, 0.6168, 0.3363], ["In", "1a", 0, 0, 0], ["In", "1f", 0.5, 0, 0.5], ["Te", "2i", 0.0551, 0.8419, 0.6483], ["Te", "2i", 0.2142, 0.5271, 0.9186], ["Te", "2i", 0.4831, 0.0334, 0.1586], ["O", "2i", 0.1134, 0.4678, 0.1036], ["O", "2i", 0.1902, 0.2235, 0.4213], ["O", "2i", 0.1753, 0.7679, 0.9222], ["O", "2i", 0.225, 0.5966, 0.7307], ["O", "2i", 0.2587, 0.1207, 0.9095], ["O", "2i", 0.262, 0.9027, 0.1561], ["O", "2i", 0.2496, 0.8411, 0.5136], ["O", "2i", 0.3919, 0.056, 0.6778]], "relaxed_in": "AM05", "starting_structure": "a measured one from the Crystallography Open Database", "before_relaxation": {"space_group": "P-1", "cell": {"a": 5.808, "b": 7.746, "c": 11.288, "alpha": 79.55, "beta": 89.42, "gamma": 69.38}, "sites": [["Cs", "2i", 0.1813, 0.61, 0.3391], ["In", "1a", 0, 0, 0], ["In", "1f", 0.5, 0, 0.5], ["Te", "2i", 0.0766, 0.8259, 0.6523], ["Te", "2i", 0.2215, 0.5085, 0.9205], ["Te", "2i", 0.4861, 0.0241, 0.1659], ["O", "2i", 0.1107, 0.465, 0.1026], ["O", "2i", 0.1648, 0.2218, 0.4293], ["O", "2i", 0.184, 0.7561, 0.9228], ["O", "2i", 0.2338, 0.5731, 0.7342], ["O", "2i", 0.2395, 0.1287, 0.9023], ["O", "2i", 0.2743, 0.8955, 0.1481], ["O", "2i", 0.2936, 0.8137, 0.5306], ["O", "2i", 0.4068, 0.0767, 0.6727]]}}, "values": {"volume_Å3_per_atom": 18.72, "density_g_per_cm3": 5.17, "band_gap_eV": 3.04, "least_direct_gap_eV": 3.09, "magnetic_order": "none"}, "measured": ["Measured at 298 K: a = 5.808 Å, b = 7.746 Å, c = 11.288 Å, α = 79.55°, β = 89.42° and γ = 69.38° (Bae et al., Inorganic Chemistry, 2014; COD 4341257). The relaxed volume is 4.3% larger. In the measured cell, the relaxed fractional coordinates put the farthest atom 0.31 Å from its measured place."], "notes_on_the_results": {"notes": ["Relaxed Cs₂In₂(Te₄O₁₀)(TeO₃)₂ (its formula unit is taken as CsInTe₃O₈): space group P-1, 26 atoms in the primitive cell, 18.72 Å³ per atom, 5.17 g/cm³", "Neighbours: Cs has 9 O at 2.94 to 3.64 Å [2 more O at 4.22 to 4.25 Å]. In1 and In2 have 6 O at 2.15 to 2.19 Å [InO₆ octahedron, angles 85 to 95°]. Te1 and Te3 have 3 O at 1.88 to 1.94 Å [TeO₃ trigonal pyramid]. Te2 has 4 O at 1.87 to 2.16 Å. O1 has 2 Te at 1.91 and 2.16 Å (102° apart) and 1 Cs at 3.13 Å. O2 has 1 Te at 1.88 Å, 1 In at 2.15 Å (Te–O–In 114°) and 2 Cs at 3.03 and 3.60 Å. O3 has 1 Te at 1.87 Å and 1 In at 2.18 Å (Te–O–In 148°). O4 has 2 Te at 1.94 and 2.08 Å (118° apart) and 2 Cs at 3.35 and 3.64 Å. O5 and O8 have 1 Te at 1.89 to 1.90 Å, 1 In at 2.17 to 2.19 Å (Te–O–In 116 to 137°) and 1 Cs at 3.44 to 3.53 Å. O6 and O7 have 1 Te at 1.89 Å, 1 In at 2.18 to 2.19 Å (Te–O–In 115 to 118°) and 1 Cs at 2.94 to 3.09 Å.", "Elemental O couldn't be calculated in AM05, so there is no formation energy.", "Magnetism: no moments survive from a start with parallel spins.", "Band gap (AM05): 3.04 eV, indirect, from a point near k = (0.25, 0.54, 0.4) to a point near k = (0.52, 0.23, 0.25). The least direct gap is 3.09 eV, at a point near k = (−0.44, 0.29, 0.29). Here k is in the reciprocal axes of the conventional cell."]}, "run_times": {"this_calculation": ["The learned potential PET-MAD, first guess at the structure, which DFT may not use (26 atoms): 19 s on 4 vCPUs (Intel Xeon).", "VASP, AM05 single point, 2 runs (26 atoms): 3.6 min (48 k-points) and 19 min (12 k-points, spin-polarised, light settings) on 32 vCPUs (AMD EPYC).", "The learned potential PET-OMat, finite-difference Hessian to precondition DFT's relaxation (26 atoms): 15 s on 4 vCPUs (Intel Xeon).", "VASP, AM05 relaxation (26 atoms, 12 k-points, 8 steps): 11 min on 32 vCPUs (AMD EPYC).", "VASP, AM05 single point with band energies (26 atoms, 24 k-points, bands at 203 k-points): 13 min on 32 vCPUs (AMD EPYC).", "Together these used 25 vCPU-hours."]}}